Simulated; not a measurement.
{"formula": "CH7CuN9", "space_group": "C2/c", "property": "orbital make-up of the electronic states", "method": {"name": "r²SCAN+rVV10, with Löwdin's projections of the states", "program": "our DFT code", "known_error": "In our tests on 61 crystals, our DFT code and VASP agreed within 0.05 eV on a centre and 1 point on a share nine times in ten, but another choice of orbitals often changes a share by 10 to 60% of itself, and typically moves a centre by 0.1 eV, or by 0.3 for an early metal's d and 0.7 for a metal's p."}, "notes": ["Our DFT code projects the states on free atoms' orbitals, made orthogonal by Löwdin's method, and our own script averages over energy, so counts and shares are approximate.", "A shell's centre is the mean energy of the middle 80% of its filled states, over all its element's atoms, and its marks are the means around their 10% and 90% points. Its count includes its share of the bonds, so a formally empty shell has one too.", "What a shell has below the lowest energy that is counted, as in the 2s bands of N, O and F, is left out, so its count can be short.", "Energies are from the valence-band top, and states are counted down to −12 eV. A shell may have gaps between its marks, so its centre is a mean and needn't be a level. Weight in a distant band can pull a mark far out, and the centre too.", "The shares of the highest filled and the lowest empty state are means over any states that are degenerate with them. Those within 0.3 eV can differ, since a flatter band nearby can outweigh that state.", "The rest of the states lies in shells that aren't named, such as most elements' outer s, or in no orbital, as between the atoms. Most metals' empty p shells aren't projected on, so their neighbours' counts and shares take in part of that weight.", "The remaining notes are on the crystal's structure and ground state.", "r²SCAN makes azides too stable beside N₂. So an azide can seem stable though the real one would release energy by giving off N₂.", "Without a U, the gap in r²SCAN+rVV10 of a compound with moments on an open d shell can be several times too narrow.", "r²SCAN+rVV10 can choose the wrong magnetic order, or give one to a crystal that really has none."], "values": {"filled_shells": {"Cu 3d": {"electrons_per_atom": 9.3, "centre_eV": -2.8, "lower_mark_eV": -5.3, "upper_mark_eV": -1.4}, "C 2p": {"electrons_per_atom": 2.0, "centre_eV": -5.98, "lower_mark_eV": -9.4, "upper_mark_eV": -3.0}, "N 2p": {"electrons_per_atom": 3.3, "centre_eV": -5.43, "lower_mark_eV": -8.3, "upper_mark_eV": -1.3}, "H 1s": {"electrons_per_atom": 0.5, "centre_eV": -7.77, "lower_mark_eV": -8.9, "upper_mark_eV": -6.0}}, "shares_within_0.3_eV_of_the_valence_band_top_percent": {"N 2p": 62, "Cu 3d": 33, "the rest": 4}, "shares_within_0.3_eV_of_the_conduction_band_bottom_percent": {"Cu 3d": 59, "N 2p": 29, "the rest": 11}, "shares_of_the_highest_filled_state_percent": {"N 2p": 60, "Cu 3d": 36, "the rest": 4}, "shares_of_the_lowest_empty_state_percent": {"Cu 3d": 60, "N 2p": 28, "H 1s": 1, "the rest": 12}}, "structure": {"cell": {"a": 11.586, "b": 5.663, "c": 10.769, "beta": 114.98}, "sites": [["Cu", "4c", 0.25, 0.25, 0], ["C", "4e", 0, 0.7717, 0.25], ["N", "4a", 0, 0, 0], ["N", "8f", 0.0544, 0.4125, 0.3036], ["N", "8f", 0.0913, 0.3629, 0.8392], ["N", "8f", 0.1111, -0.0008, 0.0646], ["N", "8f", 0.2379, 0.4847, 0.6167], ["H", "4e", 0, 0.9619, 0.25], ["H", "8f", 0.1535, 0.3965, 0.5765], ["H", "8f", 0.1949, 0.1415, 0.3715], ["H", "8f", 0.2548, 0.463, 0.2135]], "relaxed_in": "r²SCAN+rVV10", "starting_structure": "a measured one from the Crystallography Open Database"}, "ground_state": {"method": "r²SCAN+rVV10", "program": "our DFT code", "energy_above_hull_meV_per_atom": 209, "magnetic_order": "antiferromagnetic"}, "run_times": {"this_property": ["Our DFT code, r²SCAN+rVV10 single point with density of states (36 atoms, 5×5×5 k-mesh, 12×12×12 k-mesh for the density of states, spin-polarised): 5.9 min on 16 vCPUs (AMD EPYC)."]}}